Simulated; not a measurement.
{"formula": "LaAgTe2", "space_group": "P2_1/c", "property": "band gap", "method": {"name": "HSE06, without phonons or spin–orbit coupling, but for the values that name the coupling", "program": "dft", "known_error": "In our tests on 80 compounds of Cu or Ag, HSE06 missed the measured gap by 0.35 eV on average, and was usually too narrow."}, "notes": ["The change that spin–orbit coupling makes to the gap is from HSE06 made self-consistent with it."], "values": {"band_gap_eV": 1.27, "gap_type": "direct", "valence_top_at": "Γ", "conduction_bottom_at": "Γ", "least_direct_gap_eV": 1.27, "band_gap_with_spin_orbit_eV": 1.04, "least_direct_gap_with_spin_orbit_eV": 1.04}, "structure": {"cell": {"a": 7.352, "b": 8.204, "c": 7.942, "beta": 96.54}, "sites": [["Ag", "4e", 0.066, 0.1635, 0.0402], ["La", "4e", 0.3036, 0.5429, 0.2008], ["Te", "4e", 0.1125, 0.6023, 0.7891], ["Te", "4e", 0.4302, 0.225, 0.9986]], "relaxed_in": "r²SCAN+rVV10", "starting_structure": "a calculated one from the Alexandria database"}, "ground_state": {"method": "r²SCAN+rVV10", "program": "dft", "energy_above_hull_meV_per_atom": 6, "band_gap_eV": 0.97, "band_gap_with_spin_orbit_eV": 0.79, "magnetic_order": "none"}, "run_times": {"this_property": ["HSE06 single point with band energies (16 atoms, 36 k-points, bands at 2 k-points): 40 s on 32 vCPUs (AMD EPYC).", "HSE06 single point (16 atoms, 36 k-points): 3.3 min on 32 vCPUs (AMD EPYC).", "HSE06 single point (16 atoms, 8 k-points): 22 s on 16 vCPUs (AMD EPYC).", "HSE06+SOC single point (16 atoms, 8 k-points): 2.6 min on 16 vCPUs (AMD EPYC).", "Together these used 2.9 vCPU-hours."]}}